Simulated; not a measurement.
{"formula": "Rb2Pa(PO4)2", "space_group": "P-3", "property": "magnetic ground state among collinear orders", "method": {"name": "r²SCAN", "program": "dft", "known_error": "On compounds of Ce, Yb and the actinides in our tests, it told rightly whether a magnet has a net moment or is an antiferromagnet in 29 of 41, and gave moments to 30 of 43 that have no magnetic order. Its competing phases and elements may have used any of our builds. Put on one zero, their energies agreed within 0.13 meV per atom in nine of ten, but about one magnetic run in fifty ended in another state."}, "notes": ["The moments are spins alone, and a site's is that within a sphere whose radius is about 0.4 of its atom's shortest bond.", "The values with spin–orbit coupling rest on a further run, with no atom moved and the spins started along c. All the others leave it out.", "Few compounds of Pa have been made, so a missing competing phase is likelier than usual.", "A partly filled 5f shell has several states in r²SCAN, and a calculation can end in one that is up to 0.1 eV per atom above the lowest, with another gap and another ranking of the magnetic orders.", "The moments on protactinium are the spins alone, without the orbital moment, which opposes the spin and is usually as large or larger. The real moments on protactinium, and their order, may be quite different, or they may vanish.", "r²SCAN puts the filled 5f levels of protactinium too high and the empty ones too low, so the real gap may be much wider than r²SCAN's, as it was by 1.5 to 2 eV in our tests of three dioxides.", "With spin–orbit coupling a gap in r²SCAN is usually too narrow, so it needn't be nearer the real one than the gap without."], "caution": "Some of these results are doubtful; see the notes after them.", "structure": {"cell": {"a": 5.409, "c": 9.566}, "sites": [["Rb", "2d", "1/3", "2/3", 0.352], ["Pa", "1a", 0, 0, 0], ["P", "2d", "1/3", "2/3", 0.8014], ["O", "2d", "1/3", "2/3", 0.6434], ["O", "6g", 0.0955, 0.3756, 0.8588]], "relaxed_in": "r²SCAN", "starting_structure": "a guess, made by putting other elements into another crystal's structure, and relaxing or resizing it with learned potentials"}, "values": {"magnetic_order": "ferromagnetic", "kind_of_order_is_decided_in_this_method": false, "net_moment_μB_per_formula_unit": 1.0, "magnetisation_T": 0.048, "site_moments_μB": {"Pa": 0.81}, "with_spin_orbit": {"sizes_of_spin_moments_μB": {"Pa": 0.76}, "net_spin_moment_μB_per_formula_unit": 0.94}, "without_it_on_the_same_k_points": {"sizes_of_spin_moments_μB": {"Pa": 0.81}, "net_spin_moment_μB_per_formula_unit": 1.0}, "list_of_orders": [{"order": "spins opposed in none of the Pa–Pa pairs at 5.41 Å and all at 9.57 Å", "energy_meV_per_magnetic_atom": 0.0}, {"order": "parallel spins", "energy_meV_per_magnetic_atom": 0}, {"order": "spins opposed in 2/3 of the Pa–Pa pairs at 5.41 Å and none at 9.57 Å", "energy_meV_per_magnetic_atom": 0.1}, {"order": "spins opposed in 2/3 of the Pa–Pa pairs at 5.41 Å and all at 9.57 Å", "energy_meV_per_magnetic_atom": 0.1}]}, "ground_state": {"method": "r²SCAN", "program": "dft", "energy_above_hull_meV_per_atom": 0}, "notes_on_the_results": {"notes": ["By their coarse meshes of k-points, the list's energies can be several meV off.", "The lowest orders that were compared lie within 1 meV per magnetic atom of each other, so in this method the crystal would order only below about 10 K, if at all, unless other pairs of spins couple more strongly.", "The magnetic order is undecided, since the lowest states are too close to rank with confidence. One of them has opposed spins and no net moment, and the values are for another.", "This is the lowest state found from five collinear starts. The list's distances and energies, per Pa, are from rougher runs with fewer k-points, on the structure relaxed from parallel spins. With the full k-points, and relaxed only where that promised a gain, the best other state lies within 0.1 meV per Pa of it. The list leaves out the state without moments, which lies at +600."]}}